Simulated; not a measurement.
{"formula": "Ba2MnCl6", "space_group": "P2_1/c", "property": "effective masses", "method": {"name": "r²SCAN+U+rVV10 without spin–orbit coupling or phonons, as the bare bands' conductivity masses, averaged over each edge's carriers at 300 K", "program": "The DFT code and BoltzTraP2 26.3.1"}, "notes": ["A carrier's mass is the harmonic mean over directions.", "The distance to the next band is the least at one k-point, among the states within 0.1 eV of the edge.", "The moments are held in their order, which a real crystal may have lost at 300 K. Another order, even of nearly the same energy, can halve or double a heavy mass.", "Values are capped at 50 mₑ. A heavier mass is only rough, and the interpolation's noise can make it far too light.", "These masses can depend strongly on the U, and with the same U two codes differed by a quarter in one of our tests. Real carriers in such a crystal may hop as small polarons, which are left out.", "Coordinates of k are in the reciprocal axes of the conventional cell.", "The remaining notes are on the crystal's structure and ground state.", "In our tests on five chlorides and bromides, the gap in r²SCAN with a U was up to 1.5 eV too narrow.", "r²SCAN+U+rVV10 can choose the wrong magnetic order, or give one to a crystal that really has none."], "caution": "Some of these results are doubtful; see the notes after them.", "structure": {"cell": {"a": 6.53, "b": 7.963, "c": 11.389, "beta": 122.87}, "sites": [["Ba", "4e", 0.2865, 0.1037, 0.7406], ["Mn", "2a", 0, 0, 0], ["Cl", "4e", 0.1653, 0.0219, 0.2548], ["Cl", "4e", 0.207, 0.7087, 0.0494], ["Cl", "4e", 0.3698, 0.1629, 0.0448]], "relaxed_in": "r²SCAN+U+rVV10 (U = 1.7 eV on Mn)", "starting_structure": "a calculated one from the Alexandria database"}, "values": {"electron_mass_mₑ": 2.7, "electron_masses_by_direction_mₑ": {"along b": 1.6, "at 5° from a": 3.0, "at 5° from the normal to the ab plane": 5.9}, "electron_density_of_states_mass_mₑ": 2.4, "effective_density_of_conduction_states_at_300_K_per_cm3": 9.2e+19, "conduction_bottom_at": "zone-boundary point k = (0.5, 0, 0)", "distance_to_the_next_conduction_band_of_its_spin_eV": 0.22, "hole_mass_mₑ": "over 50", "hole_masses_by_direction_mₑ": {"at 4° from c": "over 50", "along b": "over 50", "at 4° from the normal to the bc plane": "over 50"}, "hole_density_of_states_mass_mₑ": 24, "effective_density_of_valence_states_at_300_K_per_cm3": 2.9e+21, "valence_top_at": "zone-boundary point k = (0, 0.5, 0.5)", "distance_to_the_next_valence_band_of_its_spin_eV": 0.21}, "ground_state": {"method": "r²SCAN+U+rVV10", "program": "dft", "energy_above_hull_meV_per_atom": 4, "magnetic_order": "antiferromagnetic"}, "notes_on_the_results": {"notes": ["The valence band comes within 0.02 eV of its top at the zone-boundary point k = (0.5, 0, 0) too.", "Holes, whose edge lies at the zone-boundary point k = (0, 0.5, 0.5): 170 mₑ at 4° from c, 410 along b and 490 at 4° from the normal to the bc plane, with a harmonic mean of 290. Their band comes within 0.02 eV of that edge at the zone-boundary point k = (0.5, 0, 0), where the gap counts as direct. Their density-of-states mass, with all bands and valleys, is 23.5 mₑ. At the edge's own wavevector, the next band of its spin lies 0.25 eV lower. Among the states within 0.1 eV of the edge, that vertical distance falls to about 0.21 eV."], "on_the_method": {"known_error": "We have no test on magnets or on bands as narrow as its holes', whose masses depend strongly on the functional and the U, and whose real carriers often hop as small polarons."}}, "run_times": {"this_property": ["r²SCAN+U+rVV10 single point with band energies, 6 runs (18 atoms, 80 k-points, spin-polarised): from 34 s (bands at 1 k-point) to 2.1 min (bands at 320 k-points) on 16 vCPUs, summing to 7.8 min.", "BoltzTraP2, band interpolation and Boltzmann transport (18 atoms, 10 bands, 408 irreducible k-points): 9 s on 4 vCPUs (AMD EPYC).", "Together these used 2.1 vCPU-hours."]}}